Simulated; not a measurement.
{"formula": "RbAg2MnCl6", "space_group": "P-1", "property": "orbital make-up of the electronic states", "method": {"name": "r²SCAN+U+rVV10 (U = 1.7 eV on Mn), with Löwdin's projections of the states", "program": "our DFT code", "known_error": "In our tests on eleven compounds of Cr to Ni, VASP's U, which acts on other orbitals than our DFT code's, gave the d states 1 to 9 points more of the valence edge, in one made the lowest empty state another band's, and moved the d states' centre up by up to 0.4 eV and the anion's p down by up to 0.6 in the five where those were compared, while another choice of orbitals often changes a share by 10 to 60% of itself."}, "notes": ["Our DFT code projects the states on free atoms' orbitals, made orthogonal by Löwdin's method, and our own script averages over energy, so counts and shares are approximate.", "A shell's centre is the mean energy of the middle 80% of its filled states, over all its element's atoms, and its marks are the means around their 10% and 90% points. Its count includes its share of the bonds, so a formally empty shell has one too.", "Energies are from the valence-band top, and states are counted down to −12 eV, or −17 for Rb 4p and Cl 3p. A shell may have gaps between its marks, so its centre is a mean and needn't be a level. Weight in a distant band can pull a mark far out, and the centre too.", "The U lowers the filled states of the shell that it acts on and raises the empty ones, so these figures depend on its size.", "The shares of the highest filled and the lowest empty state are means over any states that are degenerate with them. Those within 0.3 eV can differ, since a flatter band nearby can outweigh that state.", "The rest of the states lies in shells that aren't named, such as most elements' outer s, or in no orbital, as between the atoms. Most metals' empty p shells aren't projected on, so their neighbours' counts and shares take in part of that weight.", "These states are calculated without spin–orbit coupling, which would split Rb 4p.", "The remaining notes are on the crystal's structure and ground state.", "In our tests on five chlorides and bromides, the gap in r²SCAN with a U was up to 1.5 eV too narrow.", "r²SCAN+U+rVV10 can choose the wrong magnetic order, or give one to a crystal that really has none."], "caution": "The crystal's structure or ground state is in some doubt; see the notes after the results.", "values": {"filled_shells": {"Rb 4p": {"electrons_per_atom": 6.0, "centre_eV": -9.75, "lower_mark_eV": -9.8, "upper_mark_eV": -9.7}, "Ag 4d": {"electrons_per_atom": 9.7, "centre_eV": -2.62, "lower_mark_eV": -4.2, "upper_mark_eV": -0.8}, "Mn 3d": {"electrons_per_atom": 5.2, "centre_eV": -2.98, "lower_mark_eV": -4.3, "upper_mark_eV": -0.8}, "Cl 3p": {"electrons_per_atom": 5.6, "centre_eV": -2.7, "lower_mark_eV": -4.3, "upper_mark_eV": -0.7}}, "shares_within_0.3_eV_of_the_valence_band_top_percent": {"Cl 3p": 59, "Ag 4d": 38, "Mn 3d": 2, "the rest": 2}, "shares_within_0.3_eV_of_the_conduction_band_bottom_percent": {"Cl 3p": 58, "Ag 4d": 40, "Mn 3d": 1, "the rest": 1}, "shares_of_the_highest_filled_state_percent": {"Cl 3p": 57, "Ag 4d": 39, "Mn 3d": 3, "the rest": 1}, "shares_of_the_lowest_empty_state_percent": {"Cl 3p": 57, "Ag 4d": 41, "the rest": 2}}, "structure": {"cell": {"a": 6.485, "b": 6.472, "c": 8.51, "alpha": 88.1, "beta": 113.81, "gamma": 117.04}, "sites": [["Rb", "1a", 0, 0, 0], ["Ag", "2i", 0.3379, 0.1778, 0.5077], ["Mn", "1g", 0, 0.5, 0.5], ["Cl", "2i", 0.1674, 0.4232, 0.3014], ["Cl", "2i", 0.1542, 0.2568, 0.6987], ["Cl", "2i", 0.4425, 0.8722, 0.6756]], "relaxed_in": "r²SCAN+U+rVV10 (U = 1.7 eV on Mn)", "starting_structure": "a calculated one from the Alexandria database"}, "ground_state": {"method": "r²SCAN+U+rVV10", "program": "our DFT code", "energy_above_hull_meV_per_atom": 62, "magnetic_order": "antiferromagnetic"}, "notes_on_the_results": {"notes": ["The highest energy at which Rb 4p holds most of the states is −9.73 eV, and the next band begins 4.95 eV above that.", "The remaining notes are on the crystal's structure and ground state.", "The crystal's relaxation moved far from the starting structure.", "The electrons with a U may settle in several states, and this is the lowest that a search found in this cell."]}, "run_times": {"this_property": ["Our DFT code, r²SCAN+U+rVV10 single point with density of states (20 atoms, 60 k-points, 400-point k-mesh for the density of states, spin-polarised): 3.6 min on 16 vCPUs (Intel Xeon)."]}}